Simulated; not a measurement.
{"formula": "CsMo2O2(PO4)(P2O7)", "space_group": "P2/c", "property": "Bader charges", "method": {"name": "r²SCAN+U (U = 2.7 eV on Mo), with Bader's analysis of the density", "program": "our DFT code", "known_error": "In our tests on over 100 crystals, our DFT code's and VASP's mean charges of an element differed by 0.01 e in the median, and by about 0.3 e at most, in perchlorates, where our DFT code's match a calculation with all the electrons."}, "notes": ["Sites are numbered by element in the order of the structure's list, and are given only where an element's atoms differ by 0.05 e or more.", "A Bader charge is not an oxidation state: in a salt it's usually smaller, and in an alloy it also counts how the atoms share the space.", "Our own script averages the atoms' charges, and gives any maximum of the density on a bond between two like atoms of a non-metal or metalloid to those atoms.", "The remaining notes are on the crystal's structure and ground state.", "The gap in r²SCAN+U may be too narrow, but a U on Mo or W can also open a gap in a crystal that is really a metal.", "r²SCAN+U can choose the wrong magnetic order, or give one to a crystal that really has none.", "A U can give moments to a compound with one d electron that really has none, as it does the metal SrVO₃, and VO₂, whose ions really pair."], "structure": {"cell": {"a": 7.66, "b": 8.481, "c": 9.033, "beta": 101.32}, "sites": [["Cs", "2e", 0, 0.2016, 0.25], ["Mo", "4g", 0.2842, 0.2339, 0.9309], ["P", "2f", 0.5, 0.0462, 0.25], ["P", "4g", 0.3501, 0.4394, 0.6355], ["O", "2f", 0.5, 0.4649, 0.25], ["O", "4g", 0.0784, 0.1601, 0.9146], ["O", "4g", 0.2372, 0.3562, 0.7329], ["O", "4g", 0.2369, 0.4385, 0.0377], ["O", "4g", 0.3735, 0.1513, 0.14], ["O", "4g", 0.384, 0.0516, 0.8342], ["O", "4g", 0.4457, 0.3277, 0.5483]], "relaxed_in": "r²SCAN+U (U = 2.7 eV on Mo)", "starting_structure": "a calculated one from the Materials Project"}, "values": {"mean_charges_e": {"Cs": 0.94, "Mo": 2.72, "P": 3.9, "O": -1.39}, "charges_of_unlike_sites_e": {"O1": -1.6, "O2": -0.81, "O3": -1.47, "O4": -1.48, "O5": -1.47, "O6": -1.48, "O7": -1.53}, "mean_basin_volumes_Å3": {"Cs": 39.9, "Mo": 9.8, "P": 2.8, "O": 16.4}}, "ground_state": {"method": "r²SCAN+U", "program": "our DFT code", "energy_above_hull_meV_per_atom": 0, "magnetic_order": "antiferromagnetic"}, "notes_on_the_results": {"notes": ["The basins leave out 2% of the cell, where the density is under 0.001 electrons per bohr³."]}, "run_times": {"this_property": ["Our DFT code, r²SCAN+U single point with Bader charges (38 atoms, 72 k-points, spin-polarised): 2.5 min on 16 vCPUs (AMD EPYC)."]}}